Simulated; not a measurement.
{"formula": "CaIr5P2", "space_group": "Immm", "property": "relaxed structure and formation energy", "method": {"name": "r²SCAN", "program": "our DFT code", "known_error": "On compounds other than oxides and halides in our tests, it missed measured formation enthalpies by 0.06 eV per atom and volumes by 1.6% on average. Its competing phases and elements may have used any of our builds. Put on one zero, their energies agreed within 0.13 meV per atom in nine of ten, but about one magnetic run in fifty ended in another state."}, "notes": ["A learned potential took the relaxation's first steps, and DFT finished it. No distortion of lower symmetry was looked for, except any that an order of spins or orbitals brings, so the crystal may be unstable against one.", "The values with spin–orbit coupling rest on a further run, with no atom moved. All the others leave it out. In our tests on six compounds, our DFT code and VASP differed by 0.01 eV per atom on average in the coupling's effect on the formation energy.", "The hull is built from a list of measured and predicted phases of these elements, in the same method. Most of those were relaxed by a learned potential and then loosely by DFT, which in a few left the potential's cell as it was.", "In our tests the cohesive energies of 22 transition metals missed by 0.4 eV per atom on average, and a compound carries its elements' errors in proportion.", "The states at the Fermi level are averaged over about 0.1 eV.", "A label such as Ir1 counts that element's sites, in the structure's order.", "The formation energy is relative to fcc Ca, fcc Ir and black P (measured enthalpies usually start from red P or else from white P, which lies higher).", "Our list of phases has no other structure of this formula, so none was compared."], "structure": {"cell": {"a": 3.915, "b": 6.809, "c": 9.3}, "sites": [["Ca", "2a", 0, 0, 0], ["Ir", "2d", 0.5, 0, 0.5], ["Ir", "8l", 0, 0.2035, 0.351], ["P", "4j", 0.5, 0, 0.2534]], "relaxed_in": "r²SCAN", "before_relaxation": {"source": "a calculated one from the Alexandria database", "space_group": "Immm", "cell": {"a": 3.935, "b": 6.876, "c": 9.373}, "sites": [["Ca", "2a", 0, 0, 0], ["Ir", "2d", 0.5, 0, 0.5], ["Ir", "8l", 0, 0.2033, 0.3512], ["P", "4j", 0.5, 0, 0.2533]]}}, "values": {"formation_energy_eV_per_atom": -0.586, "energy_above_hull_meV_per_atom": 58, "cohesive_energy_eV_per_atom": 6.15, "band_gap_eV": 0.0, "states_at_fermi_level_per_eV_per_atom": 0.49, "unenhanced_sommerfeld_coefficient_mJ_per_K2_per_mol_of_atoms": 1.16, "density_g_per_cm3": 14.24, "volume_Å3_per_atom": 15.49, "magnetic_order": "none", "formation_energy_with_spin_orbit_eV_per_atom": -0.569, "band_gap_with_spin_orbit_eV": 0.0, "states_at_fermi_level_with_spin_orbit_per_eV_per_atom": 0.48, "dimensions_of_bonding": 3, "is_polar": false, "nearest_neighbours_Å": {"Ir–P": 2.24, "Ca–P": 3.06}, "neighbours": {"Ca": "4 P at 3.06 Å [CaP₄ square, angles 79 to 101°]", "Ir1": "2 P at 2.29 Å (180° apart) and 8 Ir at 2.77 Å", "Ir2": "3 P (1 at 2.24 and 2 at 2.56 Å) and 6 Ir (4 at 2.77 and 2 at 2.79 Å)", "P": "7 Ir (2 at 2.24, 1 at 2.29 and 4 at 2.56 Å) and 2 Ca at 3.06 Å"}, "shortest_distances_of_other_pairs_Å": {"Ca–Ir": 3.13, "Ca–Ca": 3.91}, "lowest_mixture_of_other_formulas": [{"formula": "Ca4Ir8P7", "space_group": "P2_1/m", "share_of_atoms": 0.365, "formation_energy_eV_per_atom": -1.003, "structure_is_from": "the Materials Project"}, {"formula": "Ca5Ir19P12", "space_group": "P-62m", "share_of_atoms": 0.346, "formation_energy_eV_per_atom": -0.801, "structure_is_from": "the Materials Project"}, {"formula": "Ir", "share_of_atoms": 0.288}], "energy_above_that_mixture_meV_per_atom": 58}, "notes_on_the_results": {"notes": ["Through its 4 P, Ca shares edges with 2 Ca and 4 Ir, and corners with 20 Ir. Through its 2 P, Ir1 shares corners with 4 Ca and 12 Ir (Ir–P–Ir 69 to 116°). Through its 3 P, Ir2 shares edges with 1 Ca and 3 Ir, and corners with 4 Ca and 12 Ir (Ir–P–Ir 69 to 139°).", "No lower state came from starting with parallel spins."]}, "run_times": {"relaxation_and_ground_state": ["The learned potential PET-MAD, first guess at the structure, which DFT may not use (8 atoms): 15 s on 4 vCPUs (AMD EPYC).", "Our DFT code, r²SCAN single point, 5 runs (8 atoms): from 11 s (288 k-points, light settings) to 22 s (720 k-points) on 4 vCPUs (AMD EPYC), summing to 79 s.", "Our DFT code, r²SCAN relaxation (8 atoms, 288 k-points, 6 steps): 7 s on 16 vCPUs (AMD EPYC).", "Our DFT code, r²SCAN single point with band energies (8 atoms, 360 k-points, bands at 286 k-points): 15 s on 16 vCPUs (AMD EPYC).", "Our DFT code, r²SCAN single point with density of states (8 atoms, 256 k-points, 2,048-point k-mesh for the density of states): 9 s on 16 vCPUs (AMD EPYC).", "Our DFT code, r²SCAN+SOC single point with density of states (8 atoms, 256 k-points, 2,048-point k-mesh for the density of states): 30 s on 16 vCPUs (AMD EPYC).", "Together these used 23 vCPU-minutes."]}}